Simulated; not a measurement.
{"formula": "Th2S5", "space_group": "Pbcn", "property": "effective masses", "method": {"name": "r²SCAN without spin–orbit coupling or phonons, as the bare bands' conductivity masses, averaged over each edge's carriers at 300 K", "program": "The DFT code and BoltzTraP2 26.3.1", "known_error": "We have no test on the bands of thorium, whose masses depend strongly on the functional."}, "notes": ["A carrier's mass is the harmonic mean over directions.", "The distance to the next band is the least at one k-point, among the states within 0.1 eV of the edge.", "In reality an actinide's 5f bands are much changed by spin–orbit coupling and by correlation, which are left out, so the figures for any edge that is made of them are only a rough guide.", "Coordinates of k are in the reciprocal axes of the conventional cell.", "The remaining notes are on the crystal's structure and ground state.", "The gap in r²SCAN is typically 20 to 30% too narrow, by our tests."], "caution": "Some of these results are doubtful; see the notes after them.", "values": {"electron_mass_mₑ": 0.63, "electron_masses_by_direction_mₑ": {"along c": 0.43, "along a": 0.43, "along b": 7.2}, "electron_density_of_states_mass_mₑ": 3.5, "effective_density_of_conduction_states_at_300_K_per_cm3": 1.6e+20, "conduction_bottom_at": "zone-boundary point k = (0, 0, 0.5)", "distance_to_the_next_conduction_band_eV": 0.0, "hole_mass_mₑ": 0.47, "hole_masses_by_direction_mₑ": {"along a": 0.31, "along c": 0.34, "along b": 4.7}, "hole_density_of_states_mass_mₑ": 4.5, "effective_density_of_valence_states_at_300_K_per_cm3": 2.4e+20, "valence_top_at": "near k = (0.42, 0.5, 0.08)", "distance_to_the_next_valence_band_eV": 0.0}, "structure": {"cell": {"a": 7.646, "b": 10.226, "c": 7.686}, "sites": [["Th", "8d", 0.2325, 0.1461, 0.0203], ["S", "4c", 0, 0.7517, 0.25], ["S", "8d", 0.0978, 0.3986, 0.1506], ["S", "8d", 0.1381, 0.1082, 0.389]], "relaxed_in": "r²SCAN", "starting_structure": "a calculated one from the Materials Project"}, "ground_state": {"method": "r²SCAN", "program": "dft", "energy_above_hull_meV_per_atom": 0, "magnetic_order": "none"}, "notes_on_the_results": {"notes": ["Two bands meet at the conduction bottom.", "HSE06 puts the conduction bottom near k = (0.18, 0, 0.32), so the electrons' masses may differ from these."]}, "run_times": {"this_property": ["r²SCAN single point with band energies, 6 runs (28 atoms, 3×3×3 k-mesh): from 14 s (bands at 26 k-points) to 78 s (bands at 320 k-points) on 16 vCPUs (AMD EPYC), summing to 5.5 min.", "r²SCAN single point with band energies (28 atoms, 3×3×3 k-mesh, bands at 1 k-point): 19 s on 4 vCPUs (AMD EPYC).", "BoltzTraP2, band interpolation and Boltzmann transport (28 atoms, 10 bands, 657 irreducible k-points): 14 s on 4 vCPUs (AMD EPYC).", "Together these used 91 vCPU-minutes."]}}